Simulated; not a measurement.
{"material": "amorphous Si₉₀B₁₀ oxynitride with 85% N", "family": "silicate glasses and oxynitrides", "design": {"base": "Si", "second": "B", "second_percent": 10, "third": null, "third_percent": 0, "fourth": null, "fourth_percent": 0, "nitrogen": 85}, "nominal_atomic_percent": {"B": 4.22, "N": 49.11, "O": 8.67, "Si": 38.0}, "method": "One cell of this glass, which learned potentials quenched from the melt and DFT then relaxed. One cell's values scatter about the glass's. Springs kept the hot anions from pairing. So fast a quench leaves more disorder than a real glass has, and the composition may really crystallise or unmix. VASP then calculated the cells in r²SCAN+rVV10 at one k-point, without spin. A cell counts as relaxed if no force is over 0.15 eV/Å. A learned potential proposes how the ions follow a strain or a field, and directions in which it slides are pinned. That can leave one cell's modulus a fifth too high. The moduli are Voigt's averages, an upper bound. Neighbours are counted within 1.32 times the cation's usual distance to its three nearest anions, and their means are over the cations. The mean bond length averages each kind of bond's median. The formation energy is from the elements' crystals and molecules, whose runs had their own cutoff and k-meshes, with no correction. The electrons' responses are plain r²SCAN's. The spectrum is of independent electrons on a finer mesh, with the empty bands raised by HSE06's shift. Tauc's line is fitted where α is 30,000 to 200,000 per cm, and no gap is given where it ends well below the cells' lowest transitions. The index is at 633 nm, from ε∞ in a finite field, with that spectrum's dispersion.", "check_against_measurements": {"summary": "Against measurements on dense films and bulk glasses of oxides and oxynitrides, this method's mean error, and its root-mean-square error in a change, were: density 1% low and 5% (45 cases); Young's modulus 18% low and 21% (29 cases); index 1% high and 3% (34 cases); dielectric constant κ 3% low and 37% (76 cases); Tauc gap 13% low and 23% (31 cases, and 1 with no value). Over amorphous materials of all sorts, they were 1% high and 2% for 50 bond lengths, and 1% high and 13% for 53 coordination numbers. No formation energy or thermal conductivity was compared.", "properties": {"density": {"bar": "met", "least_change_taken_as_resolved": "12%"}, "Young's modulus": {"bar": "missed, with an error in a change of 21% (23% among films), against a bar of 11% and 64% for predicting no change", "least_change_taken_as_resolved": "26%"}, "refractive index": {"bar": "missed, with an error in a change of 4.1% among films, against a bar of 3.5% and 19% for predicting no change", "least_change_taken_as_resolved": "7%"}, "dielectric constant κ": {"bar": "missed, with an error in a change of 37% (45% among films), against a bar of 15% and 90% for predicting no change", "least_change_taken_as_resolved": "45%"}, "Tauc gap": {"bar": "missed, with an error in a change of 23%, against a bar of 9% and 39% for predicting no change", "least_change_taken_as_resolved": "26%"}, "mean bond length": {"bar": "missed, with an error in a change of 2.7% among films, against a bar of 2% and 22% for predicting no change", "least_change_taken_as_resolved": "4%"}, "mean coordination number": {"bar": "missed, with an error in a change of 13% (15% among films), against a bar of 10% and 69% for predicting no change", "least_change_taken_as_resolved": "17%"}}}, "atoms_in_the_cell": {"B": 5, "N": 51, "O": 9, "Si": 39}, "density_g_per_cm3": 2.806, "youngs_modulus_gpa": 202.595, "mean_coordination": 3.932, "mean_bond_length_angstrom": 1.705, "formation_energy_ev_per_atom": -1.243, "bulk_modulus_gpa": 134.035, "shear_modulus_gpa": 81.163, "failures": [], "structure_from_the_learned_potential": {"cubic_cell_side_angstrom": 10.6, "positions_angstrom": {"B": [[6.143, 8.295, 10.598], [1.316, 9.632, 7.284], [2.974, 2.201, 1.735], [6.855, 2.09, 0.73], [3.372, 3.949, 1.006]], "N": [[6.526, 9.657, 0.378], [3.674, 5.358, 0.902], [4.009, 2.711, 4.785], [8.484, 3.01, 8.883], [8.295, 10.523, 5.527], [0.176, 1.493, 1.27], [0.056, 6.777, 0.041], [7.383, 3.413, 0.697], [8.606, 5.284, 1.343], [4.802, 7.89, 0.025], [8.688, 2.553, 4.371], [0.6, 9.255, 1.835], [0.131, 0.595, 4.026], [6.418, 3.637, 3.373], [6.174, 1.055, 4.638], [10.286, 10.112, 9.967], [2.379, 2.936, 0.569], [6.495, 1.646, 10.019], [8.492, 7.482, 2.358], [2.185, 10.464, 8.213], [1.862, 5.38, 5.312], [0.529, 6.299, 2.489], [9.811, 8.55, 4.056], [10.378, 4.042, 0.153], [4.221, 9.18, 7.016], [0.878, 3.43, 3.325], [4.145, 5.197, 3.669], [6.748, 1.368, 1.997], [4.357, 10.073, 1.97], [3.869, 10.409, 4.802], [9.149, 7.749, 8.36], [2.498, 7.856, 0.529], [10.353, 3.928, 6.638], [4.08, 7.38, 5.478], [2.429, 1.209, 2.627], [10.572, 9.984, 7.572], [5.679, 4.049, 8.376], [7.565, 4.554, 6.13], [9.732, 5.427, 4.406], [7.818, 10.197, 8.447], [6.314, 6.774, 7.545], [8.674, 5.51, 9.17], [4.539, 4.877, 6.397], [4.097, 3.087, 1.963], [7.189, 7.356, 10.297], [6.248, 5.869, 1.892], [2.606, 3.86, 7.545], [2.215, 9.055, 3.828], [0.474, 2.101, 9.024], [6.925, 9.511, 3.203], [9.435, 1.562, 6.805]], "O": [[8.889, 10.241, 1.804], [1.722, 8.821, 6.296], [0.775, 5.951, 8.048], [6.439, 8.793, 5.722], [4.209, 7.551, 2.551], [6.741, 1.677, 7.356], [3.554, 6.059, 8.901], [4.126, 1.537, 6.881], [4.944, 10.561, 9.064]], "Si": [[0.775, 4.937, 3.911], [5.341, 7.971, 6.583], [1.186, 4.841, 6.881], [4.68, 3.604, 3.471], [3.576, 5.819, 5.153], [3.158, 8.914, 5.459], [8.54, 9.067, 2.865], [9.459, 1.15, 5.1], [3.183, 10.4, 3.23], [7.599, 6.674, 1.201], [7.683, 6.859, 8.734], [0.733, 2.645, 0.076], [4.06, 4.743, 8.131], [8.974, 4.15, 5.395], [6.297, 5.076, 6.947], [9.863, 2.767, 7.879], [3.572, 6.681, 10.395], [7.152, 4.427, 2.017], [6.511, 0.025, 9.573], [4.605, 6.029, 2.272], [7.145, 2.12, 3.626], [0.587, 9.491, 3.613], [0.959, 7.71, 1.187], [8.657, 4.098, 10.243], [10.306, 5.451, 1.101], [0.809, 1.824, 2.918], [10.295, 10.468, 1.012], [6.806, 2.694, 8.663], [6.115, 10.361, 1.912], [10.124, 6.461, 9.003], [8.015, 0.649, 7.079], [9.37, 9.39, 8.639], [3.842, 10.479, 7.935], [3.687, 3.181, 6.377], [4.641, 1.189, 5.252], [0.656, 0.412, 8.818], [3.884, 8.576, 1.315], [9.673, 6.896, 3.494], [6.86, 10.038, 4.796]]}}, "structure_relaxed_by_dft": {"cubic_cell_side_angstrom": 10.591, "positions_angstrom": {"B": [[6.137, 8.292, 10.572], [1.312, 9.611, 7.269], [2.988, 2.197, 1.726], [6.855, 2.082, 0.736], [3.387, 3.941, 1.003]], "N": [[6.526, 9.647, 0.381], [3.66, 5.357, 0.9], [4.016, 2.71, 4.792], [8.482, 3.008, 8.879], [8.286, 10.519, 5.503], [0.185, 1.492, 1.259], [0.067, 6.773, 0.043], [7.403, 3.394, 0.721], [8.604, 5.288, 1.342], [4.798, 7.892, 0.003], [8.683, 2.557, 4.372], [0.601, 9.26, 1.831], [0.135, 0.605, 4.024], [6.425, 3.644, 3.38], [6.166, 1.058, 4.626], [10.249, 10.108, 9.955], [2.397, 2.925, 0.55], [6.503, 1.648, 10.013], [8.474, 7.478, 2.368], [2.178, 10.458, 8.202], [1.864, 5.366, 5.308], [0.526, 6.307, 2.492], [9.8, 8.547, 4.057], [10.384, 4.041, 0.16], [4.216, 9.186, 7.013], [0.877, 3.445, 3.288], [4.146, 5.197, 3.665], [6.737, 1.362, 2.002], [4.345, 10.077, 1.959], [3.855, 10.4, 4.802], [9.147, 7.73, 8.347], [2.494, 7.855, 0.521], [10.341, 3.917, 6.625], [4.078, 7.375, 5.472], [2.431, 1.218, 2.626], [10.558, 9.968, 7.559], [5.665, 4.035, 8.374], [7.55, 4.539, 6.132], [9.722, 5.422, 4.404], [7.794, 10.17, 8.432], [6.304, 6.768, 7.54], [8.672, 5.502, 9.178], [4.531, 4.88, 6.39], [4.112, 3.075, 1.963], [7.187, 7.356, 10.287], [6.236, 5.858, 1.872], [2.593, 3.845, 7.538], [2.208, 9.041, 3.825], [0.469, 2.095, 9.015], [6.897, 9.49, 3.2], [9.43, 1.549, 6.804]], "O": [[8.885, 10.242, 1.831], [1.724, 8.784, 6.297], [0.782, 5.929, 8.051], [6.433, 8.804, 5.744], [4.215, 7.561, 2.537], [6.739, 1.67, 7.348], [3.545, 6.045, 8.89], [4.112, 1.521, 6.886], [4.931, 10.566, 9.073]], "Si": [[0.776, 4.939, 3.913], [5.326, 7.968, 6.585], [1.186, 4.825, 6.877], [4.687, 3.603, 3.473], [3.573, 5.816, 5.144], [3.156, 8.903, 5.452], [8.519, 9.06, 2.879], [9.454, 1.157, 5.099], [3.173, 10.395, 3.227], [7.594, 6.671, 1.199], [7.681, 6.843, 8.725], [0.749, 2.644, 0.071], [4.047, 4.725, 8.124], [8.963, 4.146, 5.394], [6.283, 5.074, 6.945], [9.857, 2.758, 7.871], [3.566, 6.678, 10.383], [7.149, 4.427, 2.023], [6.503, 0.027, 9.568], [4.597, 6.032, 2.266], [7.145, 2.119, 3.617], [0.583, 9.488, 3.613], [0.957, 7.719, 1.181], [8.658, 4.085, 10.248], [10.304, 5.451, 1.106], [0.807, 1.829, 2.907], [10.276, 10.466, 1.009], [6.804, 2.691, 8.655], [6.102, 10.35, 1.908], [10.12, 6.452, 8.998], [8.009, 0.636, 7.066], [9.354, 9.373, 8.622], [3.838, 10.485, 7.934], [3.683, 3.17, 6.376], [4.637, 1.181, 5.246], [0.649, 0.407, 8.804], [3.88, 8.582, 1.296], [9.662, 6.892, 3.497], [6.842, 10.029, 4.788]]}}, "run_times": ["melt and quench on the learned potential PET-MAD-S 1.6 (with VASP's single points, to correct its pressure), 6 runs (97 to 104 atoms): 5,908 to 11,233 s each on 4 vCPUs (AMD EPYC).", "r²SCAN+rVV10 relaxation in VASP, 6 runs (97 to 104 atoms): 244 to 436 s each on 16 vCPUs (AMD EPYC, Intel Xeon).", "r²SCAN response to a field in VASP, 4 runs (97 to 104 atoms): 385 to 1,206 s each on 16 vCPUs (AMD EPYC, Intel Xeon).", "r²SCAN+rVV10 force constants in VASP, 4 runs (97 to 104 atoms): 518 to 547 s each on 16 vCPUs (AMD EPYC).", "r²SCAN+rVV10 elastic constants in VASP, 6 runs (97 to 104 atoms): 432 to 785 s each on 16 vCPUs (AMD EPYC, Intel Xeon).", "HSE06 levels in VASP, 4 runs (97 to 104 atoms): 72 to 151 s each on 16 vCPUs (AMD EPYC, Intel Xeon).", "r²SCAN optical spectrum in VASP, 4 runs (97 to 104 atoms): 232 to 619 s each on 16 vCPUs (AMD EPYC, Intel Xeon)."]}